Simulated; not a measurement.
{"formula": "Cu2SnS3", "space_group": "Cc", "property": "relaxed structure and formation energy", "method": {"name": "r²SCAN", "program": "dft", "known_error": "On compounds other than oxides and halides in our tests, it missed measured formation enthalpies by 0.06 eV per atom and volumes by 1.6% on average. Its competing phases and elements may have used any of our builds. Put on one zero, their energies agreed within 0.13 meV per atom in nine of ten, but about one magnetic run in fifty ended in another state."}, "notes": ["A learned potential took the relaxation's first steps, and DFT finished it. No distortion of lower symmetry was looked for, except any that an order of spins or orbitals brings, so the crystal may be unstable against one.", "The values with spin–orbit coupling rest on a further run, with no atom moved. All the others leave it out.", "The hull is built from a list of measured and predicted phases of these elements, in the same method. Most of those were relaxed by a learned potential and then loosely by DFT, which in a few left the potential's cell as it was.", "In our tests the cohesive energies of 22 transition metals missed by 0.4 eV per atom on average, and a compound carries its elements' errors in proportion.", "A label such as Cu1 counts that element's sites, in the structure's order.", "The formation energy is relative to fcc Cu, grey Sn and orthorhombic S₈.", "r²SCAN puts Cu's and Ag's filled d levels too high, so such a compound's gap is typically 0.6 to 1.1 eV too narrow, and can close."], "caution": "Some of these results are doubtful; see the notes after them.", "structure": {"cell": {"a": 6.642, "b": 11.502, "c": 6.665, "beta": 109.64}, "sites": [["Cu", "4a", 0, 0.0819, 0], ["Cu", "4a", 0.0098, 0.2477, 0.4995], ["Sn", "4a", 0.0211, 0.4072, 0.0168], ["S", "4a", 0.371, 0.0904, 0.1171], ["S", "4a", 0.3756, 0.2606, 0.6352], ["S", "4a", 0.4062, 0.4155, 0.1353]], "relaxed_in": "r²SCAN", "before_relaxation": {"source": "a measured one from the Crystallography Open Database", "space_group": "Cc", "cell": {"a": 6.656, "b": 11.525, "c": 6.658, "beta": 109.51}, "sites": [["Cu", "4a", 0, 0.0832, 0], ["Cu", "4a", 0.0045, 0.2475, 0.4996], ["Sn", "4a", 0.007, 0.4147, 0.0023], ["S", "4a", 0.3563, 0.0905, 0.0967], ["S", "4a", 0.3751, 0.2679, 0.6327], ["S", "4a", 0.4043, 0.4104, 0.1094]]}}, "values": {"formation_energy_eV_per_atom": -0.422, "energy_above_hull_meV_per_atom": 19, "cohesive_energy_eV_per_atom": 3.74, "band_gap_eV": 0.0, "states_at_fermi_level_per_eV_per_atom": 0.006, "unenhanced_sommerfeld_coefficient_mJ_per_K2_per_mol_of_atoms": 0.013, "density_g_per_cm3": 4.74, "volume_Å3_per_atom": 19.98, "magnetic_order": "none", "formation_energy_with_spin_orbit_eV_per_atom": -0.419, "band_gap_with_spin_orbit_eV": 0.0, "states_at_fermi_level_with_spin_orbit_per_eV_per_atom": 0.005, "dimensions_of_bonding": 3, "is_polar": true, "nearest_neighbours_Å": {"Cu–S": 2.29, "Sn–S": 2.41}, "neighbours": {"Cu1": "4 S (1 at 2.29, 2 at 2.30 and 1 at 2.32 Å) [CuS₄ tetrahedron, angles 104 to 115°]", "Cu2": "4 S (3 at 2.29 and 1 at 2.33 Å) [CuS₄ tetrahedron, angles 108 to 114°]", "Sn": "4 S (2 at 2.41, 1 at 2.51 and 1 at 2.52 Å) [SnS₄ tetrahedron, angles 103 to 115°]", "S1": "2 Cu at 2.32 and 2.33 Å and 2 Sn at 2.51 and 2.52 Å", "S2": "3 Cu (2 at 2.29 and 1 at 2.30 Å) and 1 Sn at 2.41 Å", "S3": "3 Cu (2 at 2.29 and 1 at 2.30 Å) and 1 Sn at 2.41 Å"}, "shortest_distances_of_other_pairs_Å": {"Cu–Sn": 3.69, "Cu–Cu": 3.79, "Sn–Sn": 3.96}, "lowest_mixture_of_other_formulas": [{"formula": "Cu3SnS4", "space_group": "I-42m", "share_of_atoms": 0.889, "formation_energy_eV_per_atom": -0.435, "structure_is_from": "Alexandria"}, {"formula": "SnS", "space_group": "Pnma", "share_of_atoms": 0.111, "formation_energy_eV_per_atom": -0.488, "structure_is_from": "the Materials Project"}], "energy_above_that_mixture_meV_per_atom": 19}, "measured": ["Measured at an unlisted temperature: a = 6.656 Å, b = 11.525 Å, c = 6.658 Å and β = 109.51° (Kumar et al., Journal of Materials Chemistry A, 2021; COD 7246217). The relaxed volume is 0.4% smaller. In the measured cell, the relaxed fractional coordinates put every atom within 0.13 Å of its measured place.", "The measured enthalpy of formation is −0.456 eV per atom, from its formation enthalpy from sulphides, taken here to be of the form with space group Cc (Stolyarova et al., Russian Journal of Inorganic Chemistry, 2020).", "Measured: density 4.708 g/cm³ (monoclinic, single crystal, X-ray density).", "Measured: density 4.708 g/cm³ (monoclinic, X-ray density).", "Measured: formation enthalpy -263.8 kJ/mol (powder, measured enthalpy of 2CuS + SnS reaction).", "Measured: formation enthalpy -264 kJ/mol (from its formation enthalpy from sulphides).", "Measured: formation enthalpy -263.8 kJ/mol, or -0.4557 eV/atom (powder, measured enthalpy of 2CuS + SnS reaction).", "Measured: volume 20.06 Å³/atom (293 K, diffraction)."], "notes_on_the_results": {"notes": ["The states at the Fermi level are averaged over about 0.1 eV. The mesh of k-points doesn't resolve so few, so they and the Sommerfeld coefficient are only rough.", "Through its 4 S, each Cu shares corners with 7 Cu (Cu–S–Cu 112 to 115°) and 5 Sn. Through its 4 S, Sn shares corners with 10 Cu and 2 Sn (Sn–S–Sn 104°).", "Another structure of this formula, one from the Materials Project in space group Imm2, is level with the crystal, and has nearly the same volume.", "The relaxed crystal is itself among the listed phases, one from the Materials Project, and the Materials Project or the COD lists a sample in its space group.", "No lower state came from starting with parallel spins.", "Any gap is under 0.05 eV, as the valence and conduction bands touch or nearly do. They are at most 0.03 eV apart.", "With spin–orbit coupling any gap is at most 0.03 eV."]}, "run_times": {"relaxation_and_ground_state": ["r²SCAN single point, 3 runs (12 atoms): from 13 s (135 k-points, light settings) to 20 s (192 k-points) on 4 vCPUs (AMD EPYC), summing to 48 s.", "r²SCAN single point, 3 runs (12 atoms): from 12 s to 19 s (both of those: 135 k-points, spin-polarised, light settings) on 16 vCPUs, summing to 45 s.", "r²SCAN relaxation (12 atoms, 84 k-points, 4 steps): 8 s on 16 vCPUs (AMD EPYC).", "r²SCAN single point with band energies, 3 runs (12 atoms, 192 k-points): from 8 s (bands at 24 k-points) to 22 s (bands at 277 k-points) on 16 vCPUs (AMD EPYC), summing to 39 s.", "r²SCAN single point with density of states (12 atoms, 84 k-points, 672-point k-mesh for the density of states): 16 s on 16 vCPUs (AMD EPYC).", "r²SCAN+SOC single point with density of states (12 atoms, 84 k-points, 672-point k-mesh for the density of states): 6.0 min on 16 vCPUs (Intel Xeon).", "r²SCAN+SOC single point with band energies (12 atoms, 84 k-points, bands at 12 k-points): 29 s on 16 vCPUs (AMD EPYC).", "Together these used 2.3 vCPU-hours."]}}